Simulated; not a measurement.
{"formula": "Ti2Pd8Ge", "space_group": "Immm", "property": "electric field gradients and quadrupole couplings", "method": {"name": "r²SCAN", "program": "our DFT code", "known_error": "In our tests on 74 crystals, 83 quadrupole couplings of various elements lay typically 10% from the measured ones, and within 25% four times in five, though small ones can be far off."}, "notes": ["The gradients are for atoms at rest. Vzz is the tensor's principal value of largest size. A coupling is the size of eQVzz/h, for the isotope's tabulated quadrupole moment Q (Stone, IAEA, INDC(NDS)-0833, 2021). A site's number counts its element's sites in the structure's order."], "caution": "Some of these results are doubtful; see the notes after them.", "structure": {"cell": {"a": 4.442, "b": 5.654, "c": 13.381}, "sites": [["Ti", "4i", 0, 0, 0.1898], ["Pd", "4g", 0, 0.2431, 0], ["Pd", "4j", 0.5, 0, 0.3146], ["Pd", "8l", 0, 0.2624, 0.3613], ["Ge", "2c", 0.5, 0.5, 0]], "relaxed_in": "r²SCAN", "starting_structure": "a calculated one from the Alexandria database"}, "values": {"sites": {"Ti": {"Vzz_1e21_V_per_m2": -2.16, "asymmetry": 0.66, "Vzz_axis": "along a", "isotope": "49Ti", "quadrupole_coupling_size_MHz": 12.9, "highest_NQR_line_MHz": 2.64}, "Pd1": {"Vzz_1e21_V_per_m2": -2.29, "asymmetry": 0.26, "isotope": "105Pd", "quadrupole_coupling_size_MHz": 36.5, "highest_NQR_line_MHz": 10.8}, "Pd2": {"Vzz_1e21_V_per_m2": 6.44, "asymmetry": 0.08, "isotope": "105Pd", "quadrupole_coupling_size_MHz": 103, "highest_NQR_line_MHz": 30.8}, "Pd3": {"Vzz_1e21_V_per_m2": 3.75, "asymmetry": 0.46, "isotope": "105Pd", "quadrupole_coupling_size_MHz": 59.8, "highest_NQR_line_MHz": 17.3}, "Ge": {"Vzz_1e21_V_per_m2": 6.98, "asymmetry": 0.77, "isotope": "73Ge", "quadrupole_coupling_size_MHz": 33.1, "highest_NQR_line_MHz": 5.24}}}, "ground_state": {"method": "r²SCAN", "program": "our DFT code", "energy_above_hull_meV_per_atom": 76, "magnetic_order": "none"}, "notes_on_the_results": {"notes": ["The gradient at Pd1, Pd2 and Pd3 is what is left of large parts that cancel. In our repeats of gradients over 0.3 × 10²¹ V/m² that passed our other checks, our DFT code's and VASP's sizes differed by over a quarter at 3 of 36 sites of Pd and 12 of 55 of Pt.", "At Pd1, Pd2, Pd3 and Ge, a coarser mesh of k-points may change the gradient by up to a quarter, or by 0.04 × 10²¹ V/m² where it is small."]}, "run_times": {"this_property": ["Our DFT code, r²SCAN single point with electric field gradients (11 atoms, 1,125 k-points): 19 s on 16 vCPUs (Intel Xeon).", "Our DFT code, r²SCAN single point with electric field gradients (11 atoms, 540 k-points): 55 s on 4 vCPUs (Intel Xeon).", "Together these used 8.7 vCPU-minutes."]}}